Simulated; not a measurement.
{"formula": "C12H11ClN2O3", "space_group": "P2_1", "property": "orbital make-up of the electronic states", "method": {"name": "r²SCAN+rVV10, with Löwdin's projections of the states", "program": "our DFT code", "known_error": "In our tests on 61 crystals, our DFT code and VASP agreed within 0.05 eV on a centre and 1 point on a share nine times in ten, but another choice of orbitals often changes a share by 10 to 60% of itself, and typically moves a centre by 0.1 eV, or by 0.3 for an early metal's d and 0.7 for a metal's p."}, "notes": ["Our DFT code projects the states on free atoms' orbitals, made orthogonal by Löwdin's method, and our own script averages over energy, so counts and shares are approximate.", "A shell's centre is the mean energy of the middle 80% of its filled states, over all its element's atoms, and its marks are the means around their 10% and 90% points. Its count includes its share of the bonds, so a formally empty shell has one too.", "Energies are from the valence-band top, and states are counted down to −12 eV. A shell may have gaps between its marks, so its centre is a mean and needn't be a level. Weight in a distant band can pull a mark far out, and the centre too.", "The shares of the highest filled and the lowest empty state are means over any states that are degenerate with them. Those within 0.3 eV can differ, since a flatter band nearby can outweigh that state.", "The rest of the states lies in shells that aren't named, such as most elements' outer s, or in no orbital, as between the atoms.", "The remaining notes are on the crystal's structure and ground state.", "In a crystal of molecules, the gap in r²SCAN+rVV10 was typically 35 to 45% narrower than by G₀W₀ in our tests."], "caution": "Some of these results are doubtful; see the notes after them.", "values": {"filled_shells": {"C 2p": {"electrons_per_atom": 2.7, "centre_eV": -5.29, "lower_mark_eV": -10.0, "upper_mark_eV": -1.2}, "H 1s": {"electrons_per_atom": 0.6, "centre_eV": -6.78, "lower_mark_eV": -10.4, "upper_mark_eV": -3.6}, "O 2p": {"electrons_per_atom": 4.6, "centre_eV": -4.38, "lower_mark_eV": -8.5, "upper_mark_eV": -1.5}, "N 2p": {"electrons_per_atom": 3.5, "centre_eV": -5.39, "lower_mark_eV": -10.6, "upper_mark_eV": -0.9}, "Cl 3p": {"electrons_per_atom": 5.1, "centre_eV": -3.55, "lower_mark_eV": -6.9, "upper_mark_eV": -1.8}}, "shares_within_0.3_eV_of_the_valence_band_top_percent": {"C 2p": 59, "N 2p": 30, "Cl 3p": 6, "O 2p": 4, "the rest": 1}, "shares_within_0.3_eV_of_the_conduction_band_bottom_percent": {"C 2p": 72, "N 2p": 13, "O 2p": 9, "Cl 3p": 2, "H 1s": 1, "the rest": 4}, "shares_of_the_highest_filled_state_percent": {"C 2p": 53, "N 2p": 34, "Cl 3p": 7, "O 2p": 5, "the rest": 1}, "shares_of_the_lowest_empty_state_percent": {"C 2p": 72, "O 2p": 12, "N 2p": 11, "Cl 3p": 2, "the rest": 4}}, "structure": {"cell": {"a": 4.444, "b": 12.057, "c": 10.644, "beta": 94.77}, "sites": [["C", "2a", 0.0544, 0, 0.0963], ["C", "2a", 0.0339, 0.2938, 0.4042], ["C", "2a", 0.0607, 0.274, 0.8912], ["C", "2a", 0.1163, 0.8139, 0.0175], ["C", "2a", 0.1224, 0.4595, 0.813], ["C", "2a", 0.1694, 0.9271, 0.011], ["C", "2a", 0.1706, 0.859, 0.5262], ["C", "2a", 0.1777, 0.3194, 0.2994], ["C", "2a", 0.1865, 0.3461, 0.8066], ["C", "2a", 0.2949, 0.1467, 0.3611], ["C", "2a", 0.3464, 0.224, 0.2718], ["C", "2a", 0.3815, 0.2994, 0.7178], ["H", "2a", 0.1035, 0.0877, 0.0912], ["H", "2a", 0.1024, 0.1857, 0.8844], ["H", "2a", 0.0964, 0.5401, 0.3959], ["H", "2a", 0.1626, 0.3972, 0.2497], ["H", "2a", 0.2124, 0.7579, 0.9522], ["H", "2a", 0.2122, 0.5157, 0.7459], ["H", "2a", 0.2767, 0.7194, 0.4218], ["H", "2a", 0.3692, 0.0625, 0.3793], ["H", "2a", 0.423, 0.2102, 0.7238], ["H", "2a", 0.4448, 0.5343, 0.4011], ["H", "2a", 0.4903, 0.214, 0.1959], ["O", "2a", 0.1045, 0.188, 0.4424], ["O", "2a", 0.2117, 0.9591, 0.5507], ["O", "2a", 0.2726, 0.5791, 0.3685], ["N", "2a", 0.3083, 0.8041, 0.4362], ["N", "2a", 0.4936, 0.8601, 0.363], ["Cl", "2a", 0.3806, 0.9789, 0.8942]], "relaxed_in": "r²SCAN+rVV10", "starting_structure": "a measured one from the Crystallography Open Database"}, "ground_state": {"method": "r²SCAN+rVV10", "program": "our DFT code", "energy_above_hull_meV_per_atom": 304, "magnetic_order": "none"}, "notes_on_the_results": {"notes": ["What a shell has below the lowest energy that is counted, as in the 2s bands of N, O and F, is left out, so its count can be short. That limit may run through a band here, so the marks and centres of C 2p, H 1s and N 2p may depend on it.", "The remaining notes are on the crystal's structure and ground state.", "Its volume ends 8% smaller than in the measured structure from which it began. The calculation leaves out thermal and zero-point expansion."]}, "run_times": {"this_property": ["Our DFT code, r²SCAN+rVV10 single point with density of states (58 atoms, 54 k-points, 390-point k-mesh for the density of states): 5.6 min on 16 vCPUs (Intel Xeon)."]}}